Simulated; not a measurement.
{"formula": "CsAuPuSe3", "space_group": "Cmcm", "property": "magnetic ground state among collinear orders", "method": {"name": "r²SCAN+rVV10", "program": "dft", "known_error": "On compounds of Ce, Yb and the actinides in our tests, it told rightly whether a magnet has a net moment or is an antiferromagnet in 29 of 41, and gave moments to 30 of 43 that have no magnetic order."}, "notes": ["The moments are spins alone, and a site's is that within a sphere whose radius is about 0.4 of its atom's shortest bond.", "A label such as Se1 counts that element's sites, in the structure's order.", "The values with spin–orbit coupling rest on a further run, with no atom moved and the spins started along c. All the others leave it out. A small change in an actinide's spin doesn't show that the coupling matters little.", "A partly filled 5f shell has several states in r²SCAN, and a calculation can end in one that is up to 0.1 eV per atom above the lowest, with another gap and another ranking of the magnetic orders.", "The moments on plutonium are the spins alone, without the orbital moment, which opposes the spin and is usually as large or larger. The real moments on plutonium, and their order, may be quite different, or they may vanish. With five 5f electrons plutonium's real moment is about 1 μB at most, and with six it is zero, so a larger spin here doesn't mean a larger real moment.", "r²SCAN puts the filled 5f levels of plutonium too high and the empty ones too low, so the real gap may be much wider than r²SCAN's."], "caution": "Some of these results are doubtful; see the notes after them.", "values": {"magnetic_order": "antiferromagnetic", "kind_of_order_is_decided_in_this_method": false, "net_moment_μB_per_formula_unit": 0.0, "site_moments_μB": {"Au": [0.09, -0.09], "Pu": [4.32, -4.32], "Se1": [0.13, -0.13], "Se2": [0.11, -0.11]}, "with_spin_orbit": {"sizes_of_spin_moments_μB": {"Pu": 4.1}}, "without_it_on_the_same_k_points": {"sizes_of_spin_moments_μB": {"Pu": 4.32}}, "list_of_orders": [{"order": "the ground state's order (spins opposed in none of the Pu–Pu pairs at 4.22 Å, none at 5.37 Å and all at 8.10 Å)", "energy_meV_per_magnetic_atom": -0.5}, {"order": "parallel spins", "energy_meV_per_magnetic_atom": 0}, {"order": "spins opposed in none of the Pu–Pu pairs at 4.22 Å, half at 5.37 Å and none at 8.10 Å", "energy_meV_per_magnetic_atom": 33}, {"order": "spins opposed in none of the Pu–Pu pairs at 4.22 Å, half at 5.37 Å and all at 8.10 Å", "energy_meV_per_magnetic_atom": 33}, {"order": "spins opposed in all of the Pu–Pu pairs at 4.22 Å, all at 5.37 Å and half at 8.10 Å", "energy_meV_per_magnetic_atom": 39}]}, "structure": {"cell": {"a": 4.221, "b": 15.637, "c": 10.742}, "sites": [["Cs", "4c", 0, 0.2536, 0.25], ["Au", "4c", 0, 0.546, 0.25], ["Pu", "4a", 0, 0, 0], ["Se", "4c", 0, 0.9403, 0.25], ["Se", "8f", 0, 0.3796, 0.5395]], "relaxed_in": "r²SCAN+rVV10", "starting_structure": "a calculated one from the Alexandria database"}, "ground_state": {"method": "r²SCAN+rVV10", "program": "dft", "energy_above_hull_meV_per_atom": 0}, "notes_on_the_results": {"notes": ["By their coarse meshes of k-points, the list's energies can be several meV off.", "The magnetic order is undecided, since the lowest states are too close to rank with confidence. One of them has a net moment of 4.0 μB per formula unit, and the values are for another. Spins are parallel out to 6.83 Å, and opposed in all of the Pu–Pu pairs at 8.10 Å and in none at 8.44 Å. The spins form alternating (010) layers, 7.8 Å apart. The pairs that Se bridges at over 140° are Pu–Se–Pu at 5.37 Å (142°), all parallel.", "This is the lowest state found from ten collinear starts. The list's distances and energies, per Pu, are from rougher runs with fewer k-points, on the structure relaxed from parallel spins. With the full k-points, and relaxed only where that promised a gain, this state lies 0.8 meV per Pu below parallel spins. Relaxing this order promised next to no gain, so its structure is the one to which the parallel start relaxed. The list leaves out further states, from +48 up.", "The ground state's band edges weren't searched for again with spin–orbit coupling, so its gap with that may be too wide.", "A run with spin–orbit coupling can settle in several states, so it was started both afresh and from the saved density of a run without the coupling. The start from the density gives the values with the coupling, since it ended 12 meV per Pu atom below the fresh start, which had a gap of 0.25 eV. The run without the coupling on the same k-mesh was started from the saved density too, since a fresh one doesn't reliably find the ground state. These starts can't rule out a still lower state. Each run that read the density was on the DFT code, and its time includes a repeat of the run that saved it."]}}